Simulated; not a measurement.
{"formula": "Ni3Pt", "space_group": "Pm-3m", "property": "dilute substitutional solute", "of": {"solute": "Zn"}, "method": {"name": "r²SCAN supercell, relaxed in a fixed cell and corrected for its strain", "program": "dft", "known_error": "In pure non-magnetic metals, plain r²SCAN missed 22 measured heats of solution by 0.13 eV on average and up to 0.5, 32 changes of volume by 0.6 Å³ and up to 3.8, with transition metals' the worst, and 18 bindings with a vacancy by 0.07 eV and up to 0.2, and all three heats at saturation were 0.3 to 0.7 eV too high; no compound was checked; no magnet was checked in this functional."}, "notes": ["One atom of Zn took the place of one of Ni or Pt in a ferromagnetic supercell of 64 atoms that repeats every 10.2 Å, and the atoms were relaxed in the fixed cell. Each of two unlike sites was calculated.", "No site between the atoms was calculated. Each relaxation kept its starting symmetry, so a lower form with less would have been missed. Zero-point motion and the entropy of vibrations are left out.", "The values leave out spin–orbit coupling.", "The remaining notes are on the crystal's structure and ground state.", "r²SCAN can give a metal moments that are too large, or that the real one lacks, and can choose the wrong order."], "values": {"replaces": "Ni", "heat_of_solution_from_its_element_eV": -0.67, "chemical_potential_of_the_replaced_atom_for_that_heat_from_its_element_eV": -0.05, "heat_of_solution_at_saturation_eV": 0.29, "change_of_volume_Å3_per_solute_atom": 2.4}, "structure": {"cell": {"a": 3.623}, "sites": [["Ni", "3c", 0, 0.5, 0.5], ["Pt", "1a", 0, 0, 0]], "relaxed_in": "r²SCAN", "starting_structure": "a calculated one from the Materials Project"}, "ground_state": {"method": "r²SCAN", "program": "dft", "energy_above_hull_meV_per_atom": 0, "magnetic_order": "ferromagnetic"}, "notes_on_the_results": {"notes": ["Its heat of solution on Ni is −0.67 eV, counted from hcp Zn (space group P6_3/mmc), so dissolving it gives off heat. That is for the growth of the host that favours the solute most, with a chemical potential, counted from the element at 0 K, of −0.05 eV for Ni, in equilibrium with solid NiPt from the Materials Project. It would be −0.54 eV on Pt, in the growth that favours each. So those differences aren't site preferences. In a growth in which the host is poorest in Ni, the Zn prefers the site of Ni to that of Pt by 0.27 eV. In a growth in which the host is poorest in Pt, the Zn prefers the site of Ni to that of Pt by 0.08 eV. At saturation the heat on Ni is 0.29 eV, with chemical potentials, counted from the elements at 0 K, of −0.91 eV for Zn and 0.00 eV for Ni, in equilibrium with elemental Ni and solid PtZn from the Materials Project. The higher that is, the less dissolves.", "Relaxing moves the nearest atoms: 8 Ni by 0.02 Å outwards on average; 4 Pt by 0.02 Å outwards on average. By the cell's stress and the host's bulk modulus, each atom of Zn would swell the crystal by 2.4 Å³, or 20% of a mean atom's volume. The Zn has next to no moment. It changes the crystal's net moment by −1.43 μB."]}, "run_times": {"this_property": ["Choice of a supercell: 4 s on 16 vCPUs (AMD EPYC).", "r²SCAN single point, 3 runs (4 atoms, 3,456 k-points, spin-polarised): 12 to 16 s each on 4 vCPUs (AMD EPYC), summing to 44 s.", "r²SCAN single point, 2 runs (64 atoms, 6×6×6 k-mesh, spin-polarised): 2.7 to 5.4 min each on 16 vCPUs (AMD EPYC).", "r²SCAN relaxation in a fixed cell, 4 runs (64 atoms, 3×3×3 k-mesh, spin-polarised): from 66 s (4 steps) to 2.2 min (5 steps) on 16 vCPUs (AMD EPYC), summing to 6.2 min.", "Together these used 3.9 vCPU-hours.", "Its runs, timed or not, include those on the perfect crystal, but not any shared ones behind its elements' energies and its competing phases."]}}